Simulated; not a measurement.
{"formula": "Sc2O3", "space_group": "C2/m", "property": "band gap", "method": {"name": "HSE06, without phonons or spin–orbit coupling, but for the values that name the coupling", "program": "dft"}, "notes": ["HSE06's band edges were sought on its k-mesh, at points where the ground state's bands lie at or near their edges, and where its own levels pointed to a narrower gap. So a place that symmetry doesn't fix is usually taken from those bands, and is only rough.", "Coordinates of k are in the reciprocal axes of the conventional cell."], "caution": "The crystal's structure or ground state is in some doubt; see the notes after the results.", "structure": {"cell": {"a": 13.245, "b": 3.192, "c": 7.995, "beta": 100.6}, "sites": [["Sc", "4i", 0.1358, 0, 0.4866], ["Sc", "4i", 0.1918, 0, 0.1366], ["Sc", "4i", 0.4689, 0, 0.184], ["O", "2a", 0, 0, 0], ["O", "4i", 0.033, 0, 0.6586], ["O", "4i", 0.2908, 0, 0.3786], ["O", "4i", 0.3263, 0, 0.0349], ["O", "4i", 0.3741, 0, 0.7206]], "relaxed_in": "r²SCAN", "starting_structure": "a calculated one from the Open Quantum Materials Database"}, "values": {"band_gap_eV": 5.23, "gap_type": "indirect", "valence_top_at": "Γ", "conduction_bottom_at": "zone-boundary point k = (1, 0, 0)", "least_direct_gap_eV": 5.51, "least_direct_gap_at": "near k = (0.53, 0, 0.1)", "band_gap_with_spin_orbit_eV": 5.23}, "measured": ["Measured on Sc2O3 (Ia-3): band gap 5.7 eV.", "Measured on Sc2O3 (Ia-3): band gap 5.9 eV (single crystal).", "Measured on Sc2O3 (Ia-3): band gap 6.0 eV (approximate).", "Measured on Sc2O3 (cubic, Ia-3): band gap 6.0 eV."], "ground_state": {"method": "r²SCAN", "program": "dft", "energy_above_hull_meV_per_atom": 66, "band_gap_eV": 4.05, "magnetic_order": "none"}, "notes_on_the_results": {"notes": ["Spin–orbit coupling doesn't change the gap in r²SCAN on this structure, and so is taken not to change HSE06's.", "The remaining notes are on the crystal's structure and ground state.", "The crystal lies 66 meV per atom above another structure of this formula, a measured one (COD 4501808) in space group Ia-3."], "on_the_method": {"known_error": "In our tests on crystals other than halides to which it gave 4 to 6 eV, HSE06 missed 14 measured band gaps by 0.4 eV on average, nearly always too narrow, and 28 edges of absorption by as much, either way."}}, "run_times": {"this_property": ["HSE06 single point with band energies (15 atoms, 36 k-points, bands at 4 k-points): 62 s on 16 vCPUs (AMD EPYC).", "r²SCAN+SOC single point with band energies (15 atoms, 60 k-points, with a search for the band edges): 4.5 min on 16 vCPUs (AMD EPYC).", "Together these used 89 vCPU-minutes.", "Of these, the runs added for a study of the band edges with spin–orbit coupling used 72 vCPU-minutes."]}}